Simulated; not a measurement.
{"subject": "Segregation of B as an interstitial to the coincidence interface of tetragonal MoSi2(110) with two sheets of graphene", "series": ["Guests as interstitials at the coincidence interface of tetragonal MoSi2(110) with two sheets of graphene, in which the guest changes", "B as an interstitial at the interfaces of MoSi2 (C11b), in which the other material or the faces that meet changes"], "method": "Plane-wave PAW r²SCAN+rVV10, at a cutoff of 450 eV, with no spin–orbit coupling, zero-point energy or entropy. The periodic cell has 124 sites and one guest for every 0.71 nm² of the interface, 9.0 Å from its images. Its size is fixed, and its second interface, whose atoms are held, is 14.6 Å away across the MoSi2. The learned potential PET-MAD proposed forms at the interface from 66 starts. r²SCAN+rVV10 relaxed 8 of those forms, mostly the likeliest to be lowest. The perfect crystal, in a cell of 81 sites, was searched likewise. Throughout, the perfect crystal included, the guest is an added atom. It may prefer another sort of site, which isn't compared here. A guest beside a vacancy wasn't tried, and a large one may lie lower there. Nor was it tried on the sites of the C or inside that, where it may lie lower. Relaxations ran to 0.015 eV/Å, looser than the program's default, on 6 k-points with a Gaussian smearing of 0.25 eV. Each energy is a single point on 36 k-points, at a smearing of 0.15 eV, with a search for lower electronic states, extrapolated to no smearing. In those the program solves a few k-points and interpolates to the rest, which isn't its default, and the search's trials take a coarser mesh. The other cells' meshes are about as dense. The other methods are such single points on r²SCAN+rVV10's lowest structures, scaled to their own volume of MoSi2: rev-vdW-DF2 (390 eV, lengths × 1.0065) and RPBE+D4 (390 eV, lengths × 0.9919). Neighbours are an element's atoms up to 1.25 times as far as its nearest. A segregation energy is a form's energy less that of the guest's lowest form in the perfect crystal, so a negative one means that the interface binds it. The perfect crystal's lowest form was also relaxed in r²SCAN in a cell of 432 sites. That changes its lowest energy by -0.38 eV in r²SCAN, -0.31 eV in RPBE and -0.31 eV in rev-vdW-DF2, and the segregation energies count from there. r²SCAN+rVV10 takes r²SCAN's change. RPBE+D4 takes RPBE's change. Whether the guest would dissolve or precipitate isn't tested.", "known_errors": "In our tests on 6 cases at interfaces, twice the area moved the lowest segregation energy by 0.04 eV on average (8% of the mean size, and at most 0.11 eV), and the change in the work of separation by 0.07 eV on average (8% of the mean size, and at most 0.18 eV). Harder searches on other potentials found a form over 0.05 eV lower, in the bulk or at the interface, in none of 20 random cases, and on the faces in 4 of 20. None of those tests had a compound wire or SiO2. An added guest in a conducting compound has many forms. In MoSi2 and WSi2 a defect's energy can converge slowly with the cell's size. So a weak binding's sign may differ at a lower coverage. ", "lab_check": "Too few measurements could be compared to pass or fail our segregation energies at interfaces. Against the only one, a loosely measured enthalpy at Al's interface with Al₂O₃, r²SCAN bound the guest too weakly, by 57% of the measured size.", "clean_interface": {"method": "r²SCAN+rVV10", "surface_cells_of_wire_and_partner": [4, 13], "angle_between_their_shortest_lattice_vectors_deg": 13.9, "wire_strain_percent": 0, "partner_principal_strains_percent": [2.1, 1.8], "wire_thickness_A": 14.6, "partner_thickness_A": 6.7, "wire_atoms_in_a_full_layer": 12, "wire_atoms_added_at_the_interface": 0, "wires_outer_layers": [{"atoms": 12, "spacing_from_the_partners_first_layer_A": 3.38}], "pairs_across_the_interface": {"Mo-C": {"shortest_A": 3.4}, "Si-C": {"shortest_A": 3.37}}, "work_of_separation_J_m2": 0.48, "work_of_parting_one_layer_within_the_wire_J_m2": 4.67, "found_by": "learned potentials' searches over translations and the number of the wire's formula units, with the lowest forms relaxed in r²SCAN+rVV10. The orientation and termination were chosen, and the interface was kept sharp."}, "in_the_perfect_crystal": [{"form": "interstitial", "r²SCAN+rVV10": {"nearest_site_of_the_clean_cell_A": 1.73, "guest_to_neighbours_A": {"Si": [1.99, 1.99, 1.99, 1.99], "Mo": [2.48, 2.48, 2.48, 2.48]}, "guest_Voronoi_volume_A3": 8.8, "largest_move_of_the_host_A": 0.26, "guest_Bader_charge_e": -2.37}}], "at_the_interface": [{"form": "interstitial, 0.5 Å from the plane", "such_places_per_nm2": 1.42, "r²SCAN+rVV10": {"nearest_site_of_the_clean_cell_A": 1.78, "guest_to_neighbours_A": {"C": [1.73], "Si": [1.92, 1.93]}, "guest_Voronoi_volume_A3": 10.9, "largest_move_of_the_host_A": 0.53, "guest_Bader_charge_e": -1.14, "segregation_energy_eV": -1.46}}, {"form": "interstitial, 0.5 Å from the plane", "such_places_per_nm2": 1.42, "r²SCAN+rVV10": {"nearest_site_of_the_clean_cell_A": 1.8, "guest_to_neighbours_A": {"C": [1.73], "Si": [1.92, 1.93]}, "guest_Voronoi_volume_A3": 10.9, "largest_move_of_the_host_A": 0.61, "guest_Bader_charge_e": -1.13, "segregation_energy_eV": -1.46}}, {"form": "interstitial, 0.3 Å from the plane", "such_places_per_nm2": 1.42, "r²SCAN+rVV10": {"nearest_site_of_the_clean_cell_A": 1.85, "guest_to_neighbours_A": {"C": [1.72], "Si": [1.94, 1.94]}, "guest_Voronoi_volume_A3": 11.3, "largest_move_of_the_host_A": 0.32, "guest_Bader_charge_e": -1.05, "segregation_energy_eV": -1.36}}, {"form": "interstitial, 0.3 Å from the plane", "such_places_per_nm2": 1.42, "r²SCAN+rVV10": {"nearest_site_of_the_clean_cell_A": 1.83, "guest_to_neighbours_A": {"C": [1.72], "Si": [1.93, 1.94]}, "guest_Voronoi_volume_A3": 11.2, "largest_move_of_the_host_A": 0.61, "guest_Bader_charge_e": -1.05, "segregation_energy_eV": -1.27}}, {"form": "interstitial, 2.7 Å from the plane", "such_places_per_nm2": 1.42, "r²SCAN+rVV10": {"nearest_site_of_the_clean_cell_A": 1.66, "guest_to_neighbours_A": {"Si": [2.0, 2.01, 2.06, 2.06], "Mo": [2.33, 2.34, 2.55, 2.56]}, "guest_Voronoi_volume_A3": 9.0, "largest_move_of_the_host_A": 0.43, "guest_Bader_charge_e": -2.02, "segregation_energy_eV": -0.98}}, {"form": "interstitial, 2.7 Å from the plane", "such_places_per_nm2": 1.42, "r²SCAN+rVV10": {"nearest_site_of_the_clean_cell_A": 1.67, "guest_to_neighbours_A": {"Si": [2.0, 2.0, 2.05, 2.06], "Mo": [2.33, 2.34, 2.55, 2.55]}, "guest_Voronoi_volume_A3": 9.0, "largest_move_of_the_host_A": 0.42, "guest_Bader_charge_e": -2.03, "segregation_energy_eV": -0.97}}], "lowest_form": {"segregation_energy_eV": {"r²SCAN+rVV10": -1.46, "rev-vdW-DF2": -1.48, "RPBE+D4": -1.37}, "agreement": "The methods agree on the sign. In r²SCAN+rVV10, rev-vdW-DF2 and RPBE+D4 the interface binds the guest. They span 0.11 eV, or 7% of the largest."}, "structure": {"about": "The lowest form at the interface, relaxed in r²SCAN+rVV10, in Å, from the guest outwards. The interface is normal to z.", "cell": [[9.019, 0.0, 0.0], [4.488, 7.823, 0.0], [0.143, -0.216, 21.327]], "atoms": "B 0.00 0.00 0.00; C -0.04 0.04 1.73; Si -1.34 0.75 -1.16; Si 1.32 -0.83 -1.13; C 1.37 -0.38 2.04; C -1.11 -0.99 2.01; Mo 1.08 1.92 -1.21; C -0.41 1.47 2.05; Mo -1.09 -1.99 -1.21; C 1.70 -1.77 2.08; C -0.75 -2.38 2.05; C 2.39 0.62 2.08; C 0.63 2.44 2.07; C -2.47 -0.58 2.09; C -1.78 1.85 2.10; C 2.03 2.03 2.03; C 0.66 -2.78 2.06; C -2.82 0.84 2.07; Si 0.00 1.27 -3.39; Si 3.38 0.58 -1.19; Si -0.01 -1.35 -3.39; Si -1.15 3.26 -1.20; Si -3.40 -0.68 -1.20; Si 1.13 -3.35 -1.20; Mo 2.24 -0.05 -3.45; Mo -2.26 -0.03 -3.45; C 3.09 -2.17 2.11; C 3.78 0.23 2.11; C -1.78 -3.38 2.09; C -3.51 -1.58 2.13; C 0.29 3.85 2.14; C -2.13 3.25 2.13; C 3.07 3.03 2.08; Si 2.22 2.55 -3.42; Si 3.34 3.26 -1.23; C -3.16 -2.98 2.13; Si -2.23 -2.63 -3.42; Si -2.29 2.57 -3.44; Si -3.35 -3.34 -1.24; Si 2.27 -2.65 -3.44; Mo -0.01 3.87 -3.47; C 4.82 1.24 2.09; C -4.89 -1.17 2.12; C -0.34 0.12 5.49; C 4.46 2.64 2.09; C 0.00 -1.29 5.49; C 0.69 1.12 5.49; C -1.73 0.52 5.51; Si 4.50 1.27 -3.44; Si -4.51 -1.35 -3.44; Si -1.14 0.61 -5.70; Si 1.13 -0.69 -5.70; C 1.39 -1.69 5.50; C 2.08 0.72 5.50; Mo 5.55 1.94 -1.29; C -1.03 -2.29 5.47; C 0.34 2.52 5.49; C 2.43 -0.68 5.51; Mo -5.58 -2.03 -1.29; Mo 1.12 1.91 -5.71; Mo -1.13 -1.99 -5.71; C -2.09 1.92 5.49; C -2.77 -0.49 5.51; C -2.42 -1.89 5.48; C -1.05 2.93 5.49; C 3.12 1.72 5.49; C 1.75 -3.09 5.50; Si 3.36 0.61 -5.71; Si -1.13 3.22 -5.71; C -0.68 -3.69 5.50; C 1.38 3.53 5.48; Si -3.38 -0.69 -5.71; Si 1.12 -3.30 -5.71; C 3.82 -1.09 5.49; Mo 4.49 3.88 -3.47; C -4.16 -0.08 5.49; C 2.77 3.12 5.48; Mo -3.40 1.91 -5.71; C 5.49 3.65 2.11; C -5.58 -3.58 2.14; C -3.46 -2.89 5.47; C 4.51 1.32 5.49; Si 3.37 3.22 -5.70; Si -3.38 -3.30 -5.70; C -4.85 -2.49 5.47; Si 0.00 1.27 -7.96; Si -0.01 -1.35 -7.96; C 5.55 2.32 5.49; Mo -5.64 -1.99 -5.71; Mo 2.25 -0.04 -7.97; Mo -2.26 -0.04 -7.97; C 5.20 3.73 5.51; Si 2.23 2.56 -7.96; Si -2.27 2.56 -7.97; Si -2.24 -2.64 -7.96; Si 2.26 -2.64 -7.97; C -5.89 -3.49 5.48; Mo -0.02 3.87 -7.97; Si 0.17 1.06 8.85; Si 0.11 -1.57 8.84; Mo -2.12 -0.25 8.91; Mo 2.40 -0.26 8.90; Si 4.51 1.27 -7.97; Si -4.52 -1.35 -7.97; Si -2.15 2.34 8.86; Si 2.37 2.33 8.86; Si -2.08 -2.85 8.86; Si 2.43 -2.85 8.85; Mo 0.14 3.65 8.91; Mo 4.49 3.87 -7.97; Si -4.39 -1.58 8.86; Si 4.67 1.07 8.84; Si -1.15 0.60 -10.25; Si 1.14 -0.68 -10.25; Mo 1.12 1.91 -10.21; Mo -1.12 -2.00 -10.21; Mo 4.64 3.66 8.90; Si -1.12 3.23 -10.25; Si 3.36 0.60 -10.25; Si -3.37 -0.68 -10.25; Si 1.12 -3.31 -10.25; Mo -3.39 1.92 -10.22; Si 3.38 3.23 -10.25; Si -3.39 -3.31 -10.25; Mo -5.64 -2.00 -10.21"}, "run_times": ["r²SCAN+rVV10 stresses of the perfect crystal, for its lattice, in the DFT code (3 atoms): 45 s on 16 vCPUs (AMD EPYC).", "relaxations with the learned potential PET-MAD, which propose the guest's sites, 2 runs (81 to 124 atoms): 139 to 285 s each on 16 vCPUs (Intel Xeon).", "r²SCAN+rVV10 relaxation, 16 runs (81 to 125 atoms): 80 to 547 s each on 8 vCPUs (AMD EPYC, Intel Xeon).", "r²SCAN+rVV10 single point, with a search for lower electronic states, in the DFT code, 9 runs (81 to 125 atoms): 258 to 1,492 s each on 8 vCPUs (AMD EPYC, Intel Xeon).", "rev-vdW-DF2 stresses of the perfect crystal, for its lattice, in the DFT code (3 atoms): 36 s on 16 vCPUs (Intel Xeon).", "rev-vdW-DF2 single point, with a search for lower electronic states, in the DFT code, 6 runs (81 to 125 atoms): 112 to 379 s each on 8 vCPUs (AMD EPYC, Intel Xeon).", "RPBE+D4 stresses of the perfect crystal, for its lattice, in the DFT code (3 atoms): 41 s on 16 vCPUs (AMD EPYC).", "RPBE+D4 single point, with a search for lower electronic states, in the DFT code, 4 runs (81 to 125 atoms): 183 to 337 s each on 8 vCPUs (AMD EPYC, Intel Xeon).", "r²SCAN relaxation (82 atoms): 219 s on 8 vCPUs (Intel Xeon).", "r²SCAN single point, with a search for lower electronic states, in the DFT code, 2 runs (81 to 82 atoms): 230 to 231 s each on 8 vCPUs (AMD EPYC).", "PBEsol stresses of the perfect crystal, for its lattice, in the DFT code (3 atoms): 20 s on 16 vCPUs (AMD EPYC).", "PBEsol single point, with a search for lower electronic states, in the DFT code, 2 runs (81 to 82 atoms): 78 to 95 s each on 8 vCPUs (AMD EPYC).", "RPBE stresses of the perfect crystal, for its lattice, in the DFT code (3 atoms): 19 s on 16 vCPUs (AMD EPYC).", "RPBE single point, with a search for lower electronic states, in the DFT code, 2 runs (81 to 82 atoms): 99 to 102 s each on 8 vCPUs (AMD EPYC).", "r²SCAN relaxation (433 atoms): 22 s on one H100.", "r²SCAN single point, with a search for lower electronic states, in the DFT code, 2 runs (432 to 433 atoms): 57 to 69 s each on one H100.", "PBEsol single point, with a search for lower electronic states, in the DFT code, 2 runs (432 to 433 atoms): 23 to 35 s each on one H100.", "RPBE single point, with a search for lower electronic states, in the DFT code, 2 runs (432 to 433 atoms): 20 to 32 s each on one H100.", "rev-vdW-DF2 single point, with a search for lower electronic states, in the DFT code, 2 runs (432 to 433 atoms): 22 to 34 s each on one H100."]}